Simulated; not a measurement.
{"formula": "NiV2O6", "space_group": "P4_2/mnm", "property": "lattice thermal conductivity", "of": {"temperature_K": 300}, "method": {"name": "harmonic phonons by finite displacements in r²SCAN+U", "program": "Our DFT code for the forces and phonopy 4.13 for the interpolation, with our own scripts for the force constants and sums", "known_error": "In our tests of r²SCAN, 11 of 136 crystals with a measured structure had an imaginary mode, and in 7 crystals whose lowest mode was at 20i to 73i cm⁻¹, VASP's lay within 9 cm⁻¹ of it."}, "notes": ["Its magnetic state has less symmetry than its space group, as has any distortion that comes with it, which can split modes, and where it makes two kinds of one named point, the softer is listed.", "The remaining notes are on the crystal's structure and ground state.", "In our tests on oxides of divalent Mn or Ni, the gap in r²SCAN with a U was mostly too narrow, by up to 1.8 eV.", "r²SCAN+U can choose the wrong magnetic order, or give one to a crystal that really has none."], "caution": "The crystal's structure or ground state is in some doubt; see the notes after the results.", "values": {"conductivity_W_per_m_K": null}, "structure": {"cell": {"a": 4.558, "c": 8.483}, "sites": [["Ni", "2a", 0, 0, 0], ["V", "4e", 0, 0, 0.3286], ["O", "4f", 0.315, 0.315, 0], ["O", "8j", 0.2956, 0.2956, 0.3191]], "relaxed_in": "r²SCAN+U (U = 2.4 eV on Ni and 1 eV on V)", "starting_structure": "a calculated one from the Open Quantum Materials Database"}, "ground_state": {"method": "r²SCAN+U", "program": "our DFT code", "energy_above_hull_meV_per_atom": 95, "magnetic_order": "antiferromagnetic"}, "notes_on_the_results": {"notes": ["No conductivity was calculated, since the Boltzmann equation needs every phonon to be real.", "There are imaginary modes at 8 of the 8 wavevectors that were calculated. The lowest calculated mode is 344i cm⁻¹ at Z. It has 65% of its kinetic energy on V and 33% on O, and moves the atoms mostly perpendicular to c. V moves furthest. So the crystal, as calculated, would distort at 0 K.", "The remaining notes are on the crystal's structure and ground state.", "Another structure of this formula, a measured one (COD 2002496) in space group P-1, lies 94 meV per atom below the crystal."]}, "run_times": {"this_property": ["Our DFT code, r²SCAN+U single point, 132 runs (spin-polarised): from 97 s (36 atoms, 192 k-points) to 18 min (72 atoms, 96 k-points) on 16 vCPUs, summing to 16 h.", "Our DFT code, PBEsol+U single point (36 atoms, 45 k-points, spin-polarised): 93 s on 4 vCPUs (Intel Xeon).", "Our DFT code, PBEsol+U single point, 2 runs (36 atoms, spin-polarised): 24 s (108 k-points) and 37 s (128 k-points) on 16 vCPUs (Intel Xeon).", "Our DFT code, PBEsol+U relaxation (36 atoms, 60 k-points, spin-polarised, 13 steps): 43 s on 16 vCPUs (AMD EPYC).", "Our DFT code, PBEsol+U single point with band energies, 2 runs (36 atoms, 108 k-points, spin-polarised): 34 s (bands at 11 k-points) and 2.0 min (bands at 102 k-points) on 16 vCPUs (Intel Xeon).", "Our DFT code, PBEsol+U DFPT permittivity and Born charges with their ground state (36 atoms, 72 k-points, further k-points of its own for the field's response, spin-polarised): 5.4 min on 16 vCPUs (Intel Xeon).", "phonopy, phonon spectrum and thermal properties from given force constants (18 atoms): 10 s on 4 vCPUs (Intel Xeon).", "phonopy, phonon density of states from given force constants (18 atoms): 3 s on 4 vCPUs (Intel Xeon).", "Together these used 260 vCPU-hours."]}}